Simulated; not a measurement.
{"formula": "YbP2O6", "space_group": "Cc", "property": "Bader charges", "method": {"name": "r²SCAN, with Bader's analysis of the density", "program": "our DFT code", "known_error": "In our tests on over 100 crystals, our DFT code's and VASP's mean charges of an element differed by 0.01 e in the median, and by about 0.3 e at most, in perchlorates, where our DFT code's match a calculation with all the electrons."}, "notes": ["Sites are numbered by element in the order of the structure's list, and are given only where an element's atoms differ by 0.05 e or more.", "A Bader charge is not an oxidation state: in a salt it's usually smaller, and in an alloy it also counts how the atoms share the space.", "Our own script averages the atoms' charges, and gives any maximum of the density on a bond between two like atoms of a non-metal or metalloid to those atoms.", "The values leave out spin–orbit coupling.", "The remaining notes are on the crystal's structure and ground state.", "r²SCAN binds trivalent Yb too weakly, by about 0.6 eV for each Yb atom beyond its usual error, and divalent YbCl₂ by 0.4, in our tests against measurement.", "r²SCAN puts ytterbium's filled 4f states too high, so the real gap may be much wider than r²SCAN's.", "With spin–orbit coupling a gap in r²SCAN is usually too narrow, so it needn't be nearer the real one than the gap without."], "caution": "The crystal's structure or ground state is in some doubt; see the notes after the results.", "structure": {"cell": {"a": 9.608, "b": 9.536, "c": 10.458, "beta": 93.23}, "sites": [["Yb", "4a", 0, 0.0084, 0], ["Yb", "4a", 0.1716, 0.3193, 0.4846], ["P", "4a", 0.1823, 0.3128, 0.9138], ["P", "4a", 0.3757, 0.0139, 0.5991], ["P", "4a", 0.4106, 0.268, 0.7504], ["P", "4a", 0.4371, 0.2334, 0.2449], ["O", "4a", 0.0259, 0.1773, 0.3398], ["O", "4a", 0.0643, 0.3573, 0.8079], ["O", "4a", 0.1257, 0.2168, 0.009], ["O", "4a", 0.2423, 0.0795, 0.5484], ["O", "4a", 0.2579, 0.4441, 0.9531], ["O", "4a", 0.2828, 0.2189, 0.83], ["O", "4a", 0.3366, 0.108, 0.1977], ["O", "4a", 0.3589, 0.3631, 0.6437], ["O", "4a", 0.367, 0.3151, 0.3448], ["O", "4a", 0.4581, 0.122, 0.6958], ["O", "4a", 0.4782, 0.0389, 0.0105], ["O", "4a", 0.4926, 0.3099, 0.1338]], "relaxed_in": "r²SCAN", "starting_structure": "a guess, made by putting other elements into another crystal's structure, and relaxing or resizing it with learned potentials"}, "values": {"mean_charges_e": {"Yb": 1.71, "P": 3.87, "O": -1.58}, "charges_of_unlike_sites_e": {"O1": -1.57, "O2": -1.61, "O3": -1.55, "O4": -1.56, "O5": -1.56, "O6": -1.61, "O7": -1.59, "O8": -1.56, "O9": -1.56, "O10": -1.6, "O11": -1.55, "O12": -1.57}, "mean_basin_volumes_Å3": {"Yb": 15.7, "P": 2.9, "O": 16.1}}, "ground_state": {"method": "r²SCAN", "program": "our DFT code", "energy_above_hull_meV_per_atom": 87, "magnetic_order": "none"}, "notes_on_the_results": {"notes": ["The remaining notes are on the crystal's structure and ground state.", "Learned potentials relaxed some other structures of this formula and put them higher, and DFT didn't calculate them, so one may still be lower.", "Spin–orbit coupling takes the ground state's density of states at the Fermi level from 0.00 to 1.15 per eV per atom."]}, "run_times": {"this_property": ["Our DFT code, r²SCAN single point with Bader charges (36 atoms, 96 k-points): 69 s on 16 vCPUs (Intel Xeon)."]}}